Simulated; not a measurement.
{"formula": "SbF5", "space_group": "C2/c", "property": "band gap", "method": {"name": "HSE06, without phonons or spin–orbit coupling, but for the values that name the coupling", "program": "dft"}, "notes": ["The change that spin–orbit coupling makes to the gap is from HSE06 made self-consistent with it.", "Coordinates of k are in the reciprocal axes of the conventional cell."], "caution": "The crystal's structure or ground state is in some doubt; see the notes after the results.", "values": {"band_gap_eV": 6.31, "gap_type": "indirect", "valence_top_at": "zone-boundary point k = (0.5, 0.5, 0)", "conduction_bottom_at": "Γ", "least_direct_gap_eV": 6.44, "least_direct_gap_at": "Γ", "band_gap_with_spin_orbit_eV": 6.31, "least_direct_gap_with_spin_orbit_eV": 6.45}, "structure": {"cell": {"a": 9.496, "b": 4.891, "c": 7.557, "beta": 113.87}, "sites": [["Sb", "4a", 0, 0, 0], ["F", "4e", 0, 0.1543, 0.25], ["F", "8f", 0.0925, 0.314, 0.959], ["F", "8f", 0.1924, 0.1523, 0.6382]], "relaxed_in": "r²SCAN+rVV10", "starting_structure": "a calculated one from the Alexandria database"}, "ground_state": {"method": "r²SCAN+rVV10", "program": "dft", "energy_above_hull_meV_per_atom": 0, "band_gap_eV": 4.79, "band_gap_with_spin_orbit_eV": 4.79, "magnetic_order": "none"}, "notes_on_the_results": {"notes": ["The remaining notes are on the crystal's structure and ground state.", "The crystal's relaxation moved far from the starting structure."], "on_the_method": {"known_error": "In our tests on 19 halides to which it gave over 6 eV, HSE06 was 2 eV narrower than the measured gap on average."}}, "run_times": {"this_property": ["HSE06 single point with band energies, 2 runs (12 atoms, 30 k-points): 12 s (bands at 1 k-point) and 13 s (bands at 4 k-points) on 16 vCPUs (AMD EPYC).", "HSE06+SOC single point with band energies (12 atoms, 30 k-points, bands at 1 k-point): 70 s on 16 vCPUs (AMD EPYC).", "Together these used 25 vCPU-minutes."]}}